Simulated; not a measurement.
{"property": "capture of carriers at a defect's level", "host": "diamond", "formula": "C", "space_group": "Fd-3m", "defect": "Sn on a site of C next to Sn on a site of C", "symbol": "Sn_C–Sn_C", "level": "(+2/+1)", "series": ["Capture at the levels of Sn_C–Sn_C in diamond", "Capture at the (+2/+1) level of Sn_C in diamond, alone and with a neighbouring defect"], "method": "Every value is calculated by DFT, and not measured, in our plane-wave PAW DFT code. Each is under its method's name: the screened hybrid HSE06; DD-r²SCAN, which is r²SCAN with a share of 1/ε∞ = 0.173 of unscreened exact exchange; the middle-range hybrid HISS; or plain r²SCAN, whose gap is too narrow. The cell has 216 sites, on r²SCAN's lattice, with a shifted 2×2×2 k-mesh and smooth cutoffs centred on 390 eV (HSE06, DD-r²SCAN, HISS and r²SCAN). Each charge's start came from a search of many sites, shapes and spins in r²SCAN and HSE06, on an earlier build. HSE06 relaxed those starts. To find two states that a downhill path joins, one charge's structure is then given the other charge and relaxed. Each method relaxed both states at those spins, and followed each along the line through the minima, with closed shells kept unpolarised. Lower electronic states were searched for at both minima's structures, and not at the other points. The points take a looser SCF tolerance than the default, which moved a test's energy by under 0.2 meV. Where the carrier leaves its orbital on the defect, the difference of the two curves is extended as a straight line. Levels have Kumagai and Oba's correction (Phys. Rev. B 89, 195205), and count from that method's own band edges. Cross-sections follow Alkauskas, Yan and Van de Walle (Phys. Rev. B 90, 075202), on each method's anharmonic curves. All take HSE06's electron–phonon coupling with the bands within 26 meV of the edge, uncorrected for the cell's charge, and a point charge's Sommerfeld factor at HSE06's harmonic mean mass. That analysis is by our own code. There is no spin–orbit coupling, dispersion term, vibrational entropy or narrowing of the gap by vibrations.", "lab_check": {"result": "This kind missed most of the marks that were set before it was compared with measurements. Only its levels passed. The figures are HSE06's, mostly for Si, Ge and GaN, and no gate oxide or silicon nitride was checked.", "levels": "Passed in HSE06 and DD-r²SCAN, and missed in the other two. 55 of 57 were found, and missed by 0.13 eV on average (10% of the gap), and by up to 0.67. DD-r²SCAN's missed by 0.13, HISS's by 0.18 and r²SCAN's by 0.28. Differences within a host missed by 0.14 eV, which is 90% of their mean size, though those over 0.2 eV had the right sign in 93% of pairs. The only three in oxides (Ga₂O₃ and ZnO) were all about 0.4 eV too shallow (34 to 71% of their depth). HSE06's gaps of GaN and AlN are 8% too narrow, and the other hybrids' 5 to 16% too wide. Oxides' gaps may be further off.", "relaxation_energies": "Missed. 20 were too large by 0.17 eV on average (53% of the measured mean), as an offset and not a factor, and the other hybrids' were larger still. In GaN about 0.07 eV of that comes from how the measured ones are defined. Changes within a host were good to 28%, and those over 0.1 eV had the right sign in 96% of pairs. Ten phonon energies were 37% too low, largely as they leave out the ions beyond the cell.", "light": "Missed. All 16 energies were too low, by 0.45 eV on average (17%; DD-r²SCAN's missed by 12% and HISS's by 11%) and by up to 1.3 in ZnO, though changes over 0.2 eV within a host all had the right sign. Ten widths in GaN were within 11% on average, but their order was unreliable.", "cross_sections": "Missed badly. 30 of 44 got a value. The 16 that release under three times their relaxation energy were off by a median factor of 10, and by up to 10⁵. The other 14 were off by a median factor of about 6,000, and by up to 10¹⁰ or more, nearly all too low, as were all 7 at attractive centres.", "barriers": "Missed. The cross-sections' own had a value for only 11, which missed by 0.02 eV on average, or as much as their size. Of the 16 classical barriers on the curves, 8 were under 0.1 eV, and the rest were 0.12 to 2.3 eV. So a high barrier or a small cross-section here doesn't show that the real capture is slow."}, "known_error": "A random sample, of 69 levels of 25 defects, was repeated in HSE06 in a cell about twice as large, at one k-point. In gaps over 2 eV the levels moved by 0.3% of the gap on average, the relaxation energies by 1.5% of their mean and the barriers by 5% of theirs. In narrower gaps those were 1.3%, 7% and 27%, the last mostly in a few cases. Cross-sections typically moved under twofold, but at worst by over 10⁵ (in Ge). By the later, fuller set of those repeats, about one in nine distances between the minima, and one in seven Huang–Rhys factors, moved by 10% or more. Searching 26 crossings in all coordinates changed their barriers by about 20% of their mean, and lowered 5 by over 0.1 eV. In a small cell, VASP's HSE06 repeated 172 sums of the two relaxation energies to 0.3% of their mean in the wider gaps, and to 0.5% in the narrower. In one more it ended in another electronic state, and was 55% higher. A barrier that rests on an extended curve is rough. Searching 61 defects again, with three times the random moves, found a lower state at 7 of their 183 stable charges (4%).", "definitions": "Q is the mass-weighted distance along the straight line from the higher charge's minimum (x = 0) to the lower's (x = 1). A charge's relaxation energy is its energy at the other's structure above its own minimum. Its phonon energy is from the cell's curvature along Q about that minimum, and its Huang–Rhys factor counts the phonons in its relaxation. A barrier on the curves is the least classical energy at which the two states meet, with the carrier at its band's edge. Tunnelling or a crossing off the line can make a real activation energy far lower, and a repulsive centre's field adds to it. Marcus's is (released − λ)²/4λ, for the mean relaxation energy λ, where the two are within twofold. A capture is inverted if it releases more than the final charge's relaxation energy. Light's energies are vertical ones, between the level and that band's edge. They're given where they lie in the gap and both charges keep the carrier on the defect, and don't show that it glows. A width is at half height, for a Gaussian. It takes one vibration along the line for all those in the cell, and so is narrower than they would give wherever soft and stiff ones both take part. A cross-section is for direct capture by many phonons alone, into one final structure, and is the coefficient over √(3kT/m), with the density-of-states mass. It leaves out capture through excited or hydrogen-like states, other vibrations, Auger capture and light, so a real one can be far larger. The carrier is taken to be in its band, though many oxides trap holes by themselves. A host's atom between the sites, with an empty site beside it, has sometimes just swung aside by about 1 Å, with its bonds whole. A small v is a vacancy.", "band_gap_eV": {"HSE06": 5.29, "DD-r²SCAN": 5.59, "HISS": 6.02, "r²SCAN": 4.36}, "level_above_valence_band_eV": {"HSE06": 1.08, "DD-r²SCAN": 1.2, "HISS": 1.34, "r²SCAN": 0.68}, "distance_between_the_minima_u½Å": {"HSE06": 0.84, "DD-r²SCAN": 0.84, "HISS": 0.9, "r²SCAN": 0.78}, "longest_move_of_an_atom_Å": {"HSE06": 0.05, "DD-r²SCAN": 0.05, "HISS": 0.05, "r²SCAN": 0.05}, "states": [{"charge": 2, "net_spin_μB": 0, "structure_in_HSE06": "One Sn lies 0.42 Å from a 4-fold site of C, with 6 C at 1.86 to 2.29 Å and 1 Sn at 2.37 Å. One Sn lies 0.42 Å from a 4-fold site of C, with 6 C at 1.86 to 2.29 Å and 1 Sn at 2.37 Å. Those two atoms are 2.37 Å apart.", "relaxation_energy_eV": {"HSE06": 0.31, "DD-r²SCAN": 0.31, "HISS": 0.35, "r²SCAN": 0.28}, "phonon_energy_meV": {"HSE06": 60, "DD-r²SCAN": 60, "HISS": 59, "r²SCAN": 61}, "Huang_Rhys_factor": {"HSE06": 5.2, "DD-r²SCAN": 5.2, "HISS": 5.9, "r²SCAN": 4.6}}, {"charge": 1, "net_spin_μB": 1, "structure_in_HSE06": "One Sn lies 0.37 Å from a 4-fold site of C, with 6 C at 1.86 to 2.34 Å and 1 Sn at 2.29 Å. One Sn lies 0.37 Å from a 4-fold site of C, with 6 C at 1.86 to 2.34 Å and 1 Sn at 2.29 Å. Those two atoms are 2.29 Å apart.", "relaxation_energy_eV": {"HSE06": 0.33, "DD-r²SCAN": 0.34, "HISS": 0.38, "r²SCAN": 0.3}, "phonon_energy_meV": {"HSE06": 64, "DD-r²SCAN": 65, "HISS": 64, "r²SCAN": 65}, "Huang_Rhys_factor": {"HSE06": 5.1, "DD-r²SCAN": 5.2, "HISS": 5.8, "r²SCAN": 4.5}}], "electron_capture": {"reaction": "Sn_C–Sn_C(+2) + e⁻ → Sn_C–Sn_C(+1)", "centre": "attractive", "energy_released_eV": {"HSE06": 4.21, "DD-r²SCAN": 4.38, "HISS": 4.68, "r²SCAN": 3.68}, "barrier_on_the_curves_eV": {"HSE06": "over 2.5", "DD-r²SCAN": "over 2.5", "HISS": "over 2.5", "r²SCAN": "over 2.5"}, "Marcus's_barrier_eV": {"HSE06": "over 2.5", "DD-r²SCAN": "over 2.5", "HISS": "over 2.5", "r²SCAN": "over 2.5"}, "emitted_light_eV": {"HSE06": 3.88, "DD-r²SCAN": 4.05, "HISS": 4.3, "r²SCAN": 3.38}, "its_width_at_0_K_eV": {"HSE06": 0.34, "DD-r²SCAN": 0.34, "HISS": 0.36, "r²SCAN": 0.32}, "absorbed_light_that_frees_the_carrier_eV": {"HSE06": 4.52, "DD-r²SCAN": 4.7, "HISS": 5.02, "r²SCAN": 3.95}, "doubts_on_the_cross_section": "In HSE06 the capture releases over three times its relaxation energy, where one vibration gives far too little, and other routes usually take over. An attractive centre often captures much faster through its hydrogen-like states.", "direct_multiphonon_cross_section_at_300_K_cm²": {"HSE06": "under 1e-24", "DD-r²SCAN": "under 1e-24", "HISS": "under 1e-24", "r²SCAN": "under 1e-24"}, "in_HSE06": {"coupling_eV_per_u½Å": 0.02, "coupling_taken_at": "Sn_C–Sn_C(+1)", "Sommerfeld_factor_at_300_K": 34.0}}, "hole_capture": {"reaction": "Sn_C–Sn_C(+1) + h⁺ → Sn_C–Sn_C(+2)", "centre": "repulsive", "energy_released_eV": {"HSE06": 1.08, "DD-r²SCAN": 1.2, "HISS": 1.34, "r²SCAN": 0.68}, "Marcus's_barrier_eV": {"HSE06": 0.45, "DD-r²SCAN": 0.59, "HISS": 0.66, "r²SCAN": 0.14}, "emitted_light_eV": {"HSE06": 0.77, "DD-r²SCAN": 0.89, "HISS": 0.99, "r²SCAN": 0.4}, "its_width_at_0_K_eV": {"HSE06": 0.32, "DD-r²SCAN": 0.32, "HISS": 0.34, "r²SCAN": 0.31}, "absorbed_light_that_frees_the_carrier_eV": {"HSE06": 1.41, "DD-r²SCAN": 1.54, "HISS": 1.72, "r²SCAN": 0.98}, "doubts_on_the_cross_section": "In HSE06 the capture releases over three times its relaxation energy, where one vibration gives far too little, and other routes usually take over.", "direct_multiphonon_cross_section_at_300_K_cm²": {"HSE06": 3e-22, "DD-r²SCAN": 3.8e-23, "HISS": 7.1e-24, "r²SCAN": 6.4e-20}, "its_range_among_the_hybrids_in_decades": 1.6, "in_HSE06": {"coupling_eV_per_u½Å": 0.023, "coupling_taken_at": "Sn_C–Sn_C(+2)", "Sommerfeld_factor_at_300_K": 0.00097, "coefficient_at_300_K_cm³_per_s": 4.5e-15, "cross_section_cm²": {"150 K": 2e-23, "450 K": 1.9e-21}, "its_activation_energy_near_300_K_eV": 0.11}}, "agreement_between_methods": {"the_level_lies": {"in the gap's lower half": "HSE06, DD-r²SCAN, HISS and r²SCAN"}, "the_lower_barrier_on_the_curves_is": {"the hole's": "HSE06, DD-r²SCAN, HISS and r²SCAN"}, "the_electron's_capture_is": {"inverted": "HSE06, DD-r²SCAN, HISS and r²SCAN"}, "the_hole's_capture_is": {"inverted": "HSE06, DD-r²SCAN, HISS and r²SCAN"}, "range_of_λ_among_the_hybrids_as_percent_of_its_mean": 12}, "atoms_in_HSE06": {"orbital_that_takes_the_carrier": "By Löwdin's projections at x = 0.5 and one k-point, which can make like atoms differ, it has 24% on Sn1 (mostly p) and 24% on Sn2 (mostly p), and 2% on the half of the atoms that is furthest from the defect.", "bonds_and_near_distances_that_change_most_Å_from_+2_to_+1": ["Sn1–Sn2 2.372 → 2.288", "C9–Sn1 2.290 → 2.336", "C8–Sn1 2.290 → 2.336", "C7–Sn1 2.290 → 2.336", "C10–Sn2 2.290 → 2.336", "C11–Sn2 2.290 → 2.336"], "columns": "atom | place at x = 0, in Å from the defect's middle | move to x = 1, in Å | moments at x = 0 and 1, in μB", "nearest_atoms": ["Sn1 | 0.69 -0.69 0.69 | -0.02 0.02 -0.02 | 0.00 0.21", "Sn2 | -0.69 0.69 -0.69 | 0.02 -0.02 0.02 | 0.00 0.21", "C1 | -1.52 -0.75 -1.52 | -0.03 0.03 -0.03 | 0.00 0.04", "C2 | -1.52 1.52 0.75 | -0.03 0.03 -0.03 | 0.00 0.04", "C3 | 1.52 -1.52 -0.75 | 0.03 -0.03 0.03 | 0.00 0.04", "C4 | -0.75 -1.52 1.52 | 0.03 -0.03 0.03 | 0.00 0.04", "C5 | 0.75 1.52 -1.52 | -0.03 0.03 -0.03 | 0.00 0.04", "C6 | 1.52 0.75 1.52 | 0.03 -0.03 0.03 | 0.00 0.04", "C7 | 2.29 -0.39 2.29 | 0.01 0.00 0.01 | 0.00 0.02", "C8 | 0.39 -2.29 2.29 | 0.00 -0.01 0.01 | 0.00 0.02", "C9 | 2.29 -2.29 0.39 | 0.01 -0.01 0.00 | 0.00 0.02", "C10 | -0.39 2.29 -2.29 | 0.00 0.01 -0.01 | 0.00 0.02", "C11 | -2.29 2.29 -0.39 | -0.01 0.01 0.00 | 0.00 0.02"]}, "curves_in_HSE06": {"columns": "x | Q in u½Å | the cell's energy in eV above its own minimum, of Sn_C–Sn_C(+2) | of Sn_C–Sn_C(+1). Brackets mark a point that the curve leaves out, as one charge's electrons are changing their state there or before it, and a dash one that wasn't obtained.", "points": ["-3.08 | -2.58 | 2.594 | 4.774", "-2.24 | -1.87 | 1.392 | 3.126", "-1.44 | -1.21 | 0.591 | 1.845", "-0.68 | -0.57 | 0.135 | 0.905", "0.00 | 0.00 | 0.000 | 0.331", "0.25 | 0.21 | 0.019 | 0.189", "0.50 | 0.42 | 0.076 | 0.085", "0.75 | 0.63 | 0.173 | 0.021", "1.00 | 0.84 | 0.311 | 0.000", "1.64 | 1.37 | 0.859 | 0.148", "2.28 | 1.91 | 1.713 | 0.614", "2.91 | 2.44 | 2.878 | 1.415", "3.55 | 2.98 | 4.425 | 2.618"]}, "host_crystal": {"primitive_cell_Å": ["0.0000 1.7799 -1.7799", "-1.7799 -1.7799 0.0000", "0.0000 1.7799 1.7799"], "supercell_matrix": [[-3, 0, 3], [-3, 0, -3], [-3, -6, -3]], "nearest_image_Å": 10.7, "means_over_directions_in_r²SCAN": {"optical_permittivity": 5.78, "static_permittivity": 5.78}, "masses_of_one_band_and_valley_in_HSE06": {"electron": {"density_of_states": 0.48, "harmonic_mean": 0.37}, "hole": {"density_of_states": 0.61, "harmonic_mean": 0.33}}}, "notes_on_the_results": {"notes_with_values_in_HSE06_unless_they_name_another_method": ["In the search for starts this pair at +2 and +1 lay above its separated parts at every Fermi level, so there it isn't bound, and would last only while they can't move."]}, "run_times": ["HSE06 relaxation and search for lower electronic states in our DFT code, 3 runs (216 atoms): 20 to 35 s each on one H100.", "HSE06 in our DFT code: both charges' relaxations, the points of both curves, and the searches for lower electronic states (216 atoms): 178 s on one H100.", "HSE06 relaxation of the perfect supercell, and band edges in the primitive cell, in our DFT code (216 atoms): 9 s on one H200.", "HSE06 electron–phonon couplings with the band edges in our DFT code (216 atoms): 95 s on one H100.", "DD-r²SCAN in our DFT code: both charges' relaxations, the points of both curves, and the searches for lower electronic states (216 atoms): 182 s on one H100.", "DD-r²SCAN relaxation of the perfect supercell, and band edges in the primitive cell, in our DFT code (216 atoms): 15 s on one H200.", "HISS in our DFT code: both charges' relaxations, the points of both curves, and the searches for lower electronic states (216 atoms): 187 s on one H100.", "HISS relaxation of the perfect supercell, and band edges in the primitive cell, in our DFT code (216 atoms): 27 s on one H200.", "r²SCAN in our DFT code: both charges' relaxations, the points of both curves, and the searches for lower electronic states (216 atoms): 1,014 s on 32 vCPUs (AMD EPYC 9755).", "r²SCAN relaxation of the perfect supercell, and band edges in the primitive cell, in our DFT code (216 atoms): 27 s on 32 vCPUs (Intel Xeon)."]}